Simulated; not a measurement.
{"step": "Ru(CO)4* → Ru(CO)3* + CO*", "face": "RuAl(100)", "about": "Part of a network of reactions for the thermal atomic layer deposition of RuAl on itself. The slab was cut from the crystal at rev-vdW-DF2's lattice (a = 2.993 Å), and is 8.8 Å thick, with its lowest 57% of atoms held and Al outermost. In rev-vdW-DF2 it had the lowest surface energy of 8 endings of 5 low-index faces that aren't polar, each in its smallest cell, at chemical potentials midway between those of the film's equilibria with its two neighbouring solids. In rev-vdW-DF2's tests of this slab with Cl, CO and an adatom, a finer k-mesh than the energies' moved an energy of adsorption by up to 0.02 eV (0.9%), a wider cell (where the site was the same) by 0.02 eV (0.9%), and more held layers by 0.02 eV (1.2%), where the percentages are of those energies' mean size.", "method": "Plane-wave PAW DFT in our DFT code. rev-vdW-DF2 made the structures and vibrations, from starts that learned potentials proposed, and r²SCAN+rVV10, optB88-vdW and RPBE are single points on those structures. optB88-vdW is close kin to rev-vdW-DF2, so their agreement shows little, and RPBE has no dispersion, so it binds large fragments too weakly. A star marks what is adsorbed. Each fragment is alone in its cell on a clean face, where a film that grows is crowded and rough. Energies are electronic, with no zero-point energy unless they say so. The slab is Al48Ru36, with its lowest 48 atoms held, in a cell of 1.07 nm² by 25 Å, with a dipole correction. Its k-mesh is 2×2 shifted for structures and 3×3 for energies, which are extrapolated from a Gaussian smearing of 0.2 eV. Each energy had a search for lower electronic states. rev-vdW-DF2's also tested for a magnet, and the other methods have spin only where it found one. Wavenumbers are with the slab held still, so by the reduced mass the stretch of a bond to one of its atoms is too low, by up to about half where that atom is much the lighter. Reactants and products are each at their lowest found, and apart, from runs that aren't among those timed here. For a metal complex that any cycle doses, a whole silane, H2, O2, O3 and N2O, that is only among the forms in which it lands from the gas. Free molecules and solids were relaxed in rev-vdW-DF2 too, in cells and meshes of their own, and each method has one cutoff for them and the slab. Atoms count as bonded within 1.22 times the sum of their covalent radii plus 0.1 Å, and hollows of different stacking aren't told apart.", "search": "The learned potential PET-MAD began 18 scans and 40 guesses with the bonds half made, and refined the lowest, which it also tried at 24 other places. Another learned potential climbed from 32 copies of the lowest tops. DFT tried 2 of the lowest paths, and a lower one may exist. Moves between sites and conformers are taken to be faster than the step. One calculator jumped between all these structures, which is the likely cause of any warning on its trajectory's energy.", "known_errors": ["Against 15 barriers of small molecules on Ru, Rh, Ir and NiAl, derived from measurements (three are those of functionals that match molecular beams, one of them RPBE), the mean absolute error was 0.41 eV (46% of the mean size) in rev-vdW-DF2, 0.50 (55%) in r²SCAN+rVV10, 0.35 (39%) in optB88-vdW and 0.16 (18%) in RPBE. On average rev-vdW-DF2 put the 7 from the gas 0.56 eV (77%) too low, the 5 splittings on the surface 0.29 eV (31%) too low and the 3 recombinations 0.28 eV (22%) too high. In rev-vdW-DF2, 29 differences between them of over 0.2 eV (0.87 on average) were 58% off, and 86% had the right sign. So rev-vdW-DF2 missed our pass mark (0.2 eV and 25%, with differences under 50% off and 85% right in sign). RPBE met it. Trends between faces are barely tested. No measured case had a halogen, a precursor or a large ligand, or was on Mo or a silicide.", "In all 26 whole reactions that were checked against tabulated enthalpies (of metal halides, carbonyls and RuO₄), all four methods put the way from the gaseous precursor to the film too far uphill, by a mean 1.6 to 1.9 eV a molecule (47% to 57% of the mean size). Their spread doesn't show this error, and how it's shared among the steps is unknown.", "A random 162 steps were searched again on PET-MAD alone, about three times as hard and from another seed. In rev-vdW-DF2 its top was over 0.1 eV lower (about 14% of a typical barrier) in 24, and that much higher in 11. Only 10 of the lower ones were converged saddles that lead to the products, and those were at most 0.5 eV lower.", "As a test of the program alone, VASP made r²SCAN+rVV10 single points on the same structures for 1099 steps of smaller fragments without spin. Its barriers differed from our DFT code's by a mean 0.004 eV (0.6% of their mean size), and by at most 0.03."], "outcome": "The top is a saddle that was converged on DFT's forces, with a negative curvature along its mode. DFT relaxations from its two sides gave the structures before and after it. Those could stop at 0.05 eV/Å, so either may be a shelf and no true minimum.", "top_above_the_reactants_eV": {"rev-vdW-DF2": 0.03, "r²SCAN+rVV10": 0.0, "optB88-vdW": 0.03, "RPBE": 0.03, "range": "0.03 eV, of values near zero (0.03 eV without RPBE)"}, "top_above_the_free_molecule_eV": {"rev-vdW-DF2": -3.05, "r²SCAN+rVV10": -3.14, "optB88-vdW": -3.07, "RPBE": -1.94, "range": "1.20 eV, 43% of their mean size (0.09 eV without RPBE)", "signs": "agree"}, "reaction_energy_eV": {"rev-vdW-DF2": -0.68, "r²SCAN+rVV10": -0.74, "optB88-vdW": -0.66, "RPBE": -0.82, "range": "0.16 eV, 22% of their mean size (0.08 eV without RPBE)", "signs": "agree"}, "rates": {"about": "By transition-state theory, at kT/h over the highest in free energy of the top and the two sides, with no tunnelling, diffusion or count of equivalent paths. Where two fragments meet, a constant is per site, and is to be multiplied by both coverages. The adsorbate's atoms vibrate harmonically on a rigid slab, with imaginary modes and those under 50 cm⁻¹ raised to that, which understates the entropy of what is loosely bound.", "°C": [200, 300, 400], "forward": {"rev-vdW-DF2_zero_point_change_to_the_top_eV": -0.01, "rev-vdW-DF2_prefactor_over_the_top_at_300_°C_per_s": "2.6e+12", "log10_rate_constant_per_s": {"rev-vdW-DF2": [12.2, 12.2, 12.3], "r²SCAN+rVV10": [12.5, 12.5, 12.5], "optB88-vdW": [12.2, 12.2, 12.3], "RPBE": [12.2, 12.2, 12.3], "range": [0.3, 0.3, 0.2], "range_without_RPBE": [0.3, 0.3, 0.2]}}, "backward": {"rev-vdW-DF2_zero_point_change_to_the_top_eV": -0.01, "rev-vdW-DF2_prefactor_over_the_top_at_300_°C_per_s": "1.1e+12", "log10_rate_constant_per_s": {"rev-vdW-DF2": [4.6, 5.9, 6.8], "r²SCAN+rVV10": [4.3, 5.6, 6.6], "optB88-vdW": [4.7, 6.0, 6.9], "RPBE": [3.1, 4.6, 5.7], "range": [1.6, 1.4, 1.2], "range_without_RPBE": [0.4, 0.4, 0.3]}}, "from_the_gas": {"about": "Of an ideal gas that is trapped at every collision, and then either leaves or takes this step, on 15 sites a nm².", "collisions_per_site_and_s_at_10_Pa": [5500.0, 5000.0, 4600.0], "log10_chance_per_collision": {"rev-vdW-DF2": [0.0, 0.0, 0.0], "r²SCAN+rVV10": [0.0, 0.0, 0.0], "optB88-vdW": [0.0, 0.0, 0.0], "RPBE": [0.0, 0.0, 0.0], "range": [0.0, 0.0, 0.0], "range_without_RPBE": [0.0, 0.0, 0.0]}}}, "in_rev-vdW-DF2": {"apart": {"Ru(CO)4*": "Ru to 4 Al; C to 1 Al (×2)", "Ru(CO)3*": "Ru to 4 Al and 1 Ru", "CO*": "C to 1 Al"}, "along_the_path": {"before": {"eV_against_the_top_on_the_structures_mesh": -0.03, "parting_Ru1–C8_Å": 2.07, "bonded": "Ru to 4 Al; C to 1 Al (×2)"}, "top": {"eV_against_the_top_on_the_structures_mesh": 0.0, "parting_Ru1–C8_Å": 2.36, "bonded": "Ru to 4 Al and 1 Ru; C to 1 Al (×2)"}, "after": {"eV_against_the_top_on_the_structures_mesh": -0.18, "parting_Ru1–C8_Å": 3.19, "bonded": "Ru to 4 Al and 1 Ru; C to 1 Al (×2)"}}, "at_the_top": {"bonds_to_the_slab_Å": {"Ru1–Al(s)": [2.65, 2.74, 2.75, 2.98], "Ru1–Ru(s)": [3.15], "C4–Al(s)": [2.29], "C8–Al(s)": [2.01]}, "own_bonds_Å": {"Ru1–C2": 1.92, "C2–O3": 1.16, "Ru1–C4": 1.93, "C4–O5": 1.17, "Ru1–C6": 1.92, "C6–O7": 1.16, "Ru1–C8": 2.36, "C8–O9": 1.18}, "bader_charge_e": -1.88, "bader_charges_e": {"Ru1": -0.04, "C2": 0.8, "O3": -1.12, "C4": 0.57, "O5": -1.11, "C6": 0.8, "O7": -1.12, "C8": 0.44, "O9": -1.09}, "work_function_eV": {"clean": 3.36, "with_it": 4.98}, "d_band_centre_of_the_bonded_atoms_when_clean_eV": -1.24, "largest_move_of_a_slab_atom_Å": 0.13, "wavenumbers_cm-1": "94i 36 46 57 64 72 84 107 108 133 143 231 306 348 360 401 425 452 464 471 474 523 558 1802 1852 1923 1955", "structure_Å": "Ru1 0.00 0.00 1.91; C2 -0.03 1.64 2.89; O3 -0.05 2.58 3.58; C4 -1.84 -0.36 2.36; O5 -2.74 -0.54 3.09; C6 0.60 -1.52 2.91; O7 0.93 -2.39 3.60; C8 2.31 0.46 2.11; O9 2.88 0.57 3.14; Ru(s) 0.22 0.04 -1.23; Al(s) -1.88 -0.38 0.07; Al(s) -0.20 2.07 0.12; Al(s) 2.33 0.45 0.10; Al(s) 0.62 -2.00 0.12"}}, "doubts": ["Some of these results are doubtful; see the notes after them."], "notes_on_the_results": {"doubts": ["On PET-MAD the molecule broke as it landed in 12 of 112 tries, so it probably also has a faster way to split than this one."]}, "run_times": ["a search for a fragment's poses with the learned potential PET-MAD (93 atoms): 1,359 s on 16 vCPUs (AMD EPYC).", "a search for a step's saddles with the learned potential PET-MAD (93 atoms): 1,143 s on 16 vCPUs (AMD EPYC).", "rev-vdW-DF2 search for a saddle and its ends in our DFT code, with the learned potential PET-MAD choosing the steps (93 atoms): 638 s on 16 vCPUs (AMD EPYC).", "rev-vdW-DF2 relaxation of a slab in our DFT code (84 atoms): 28 s on 16 vCPUs (AMD EPYC).", "rev-vdW-DF2 single point on a slab in our DFT code, with a search for lower electronic states, 3 runs (84 to 93 atoms): 19 to 284 s each on 16 vCPUs (AMD EPYC).", "r²SCAN+rVV10 single point on a slab in our DFT code, with a search for lower electronic states, 2 runs (84 to 93 atoms): 89 to 168 s each on 16 vCPUs (AMD EPYC).", "optB88-vdW single point on a slab in our DFT code, with a search for lower electronic states, 2 runs (84 to 93 atoms): 42 to 54 s each on 16 vCPUs (AMD EPYC).", "RPBE single point on a slab in our DFT code, with a search for lower electronic states, 2 runs (84 to 93 atoms): 21 to 49 s each on 16 vCPUs (AMD EPYC).", "searches for saddles and their ends with a learned potential, and not DFT (93 atoms): 21 s on one shared H100.", "rev-vdW-DF2 force constants of an adsorbate by finite differences in our DFT code, 2 runs (93 atoms): 413 to 482 s each on 16 vCPUs (AMD EPYC)."]}